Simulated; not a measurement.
{"formula": "YTeBr", "space_group": "Pmmn", "property": "effective masses", "method": {"name": "r²SCAN+rVV10 without spin–orbit coupling or phonons, as the bare bands' conductivity masses, averaged over each edge's carriers at 300 K", "program": "The DFT code and BoltzTraP2 26.3.1", "known_error": "In our tests against HSE06 with spin–orbit coupling, r²SCAN's mean masses were 8% off for the electrons of 12 semiconductors and 13% off for the holes of nine, which were mostly too light."}, "notes": ["The layers lie in the ab plane.", "A carrier's mass is the harmonic mean over directions.", "The distance to the next band is the least at one k-point, among the states within 0.1 eV of the edge.", "Spin–orbit coupling on its heavy atoms can change the masses markedly.", "Coordinates of k are in the reciprocal axes of the conventional cell.", "The remaining notes are on the crystal's structure and ground state.", "The gap in r²SCAN+rVV10 is typically 20 to 30% too narrow, by our tests.", "With spin–orbit coupling a gap in r²SCAN+rVV10 is usually too narrow, so it needn't be nearer the real one than the gap without."], "structure": {"origin_choice": 2, "cell": {"a": 4.213, "b": 6.079, "c": 8.118}, "sites": [["Y", "2a", 0.25, 0.25, 0.1492], ["Te", "2b", 0.25, 0.75, 0.1276], ["Br", "2b", 0.25, 0.75, 0.6211]], "relaxed_in": "r²SCAN+rVV10", "starting_structure": "a calculated one, made by putting other elements into a structure from the Materials Project or the Crystallography Open Database and relaxing it with the learned potential PET-OMat"}, "values": {"electron_mass_mₑ": 0.98, "electron_masses_by_direction_mₑ": {"along b": 0.79, "along a": 0.89, "along c": 1.5}, "electron_mass_within_layers_mₑ": 0.84, "electron_density_of_states_mass_mₑ": 1.7, "effective_density_of_conduction_states_at_300_K_per_cm3": 5.7e+19, "conduction_bottom_at": "zone-boundary point k = (0.5, 0, 0)", "distance_to_the_next_conduction_band_eV": 0.0, "hole_mass_mₑ": 0.52, "hole_masses_by_direction_mₑ": {"along a": 0.25, "along b": 0.58, "along c": 16}, "hole_mass_within_layers_mₑ": 0.35, "hole_density_of_states_mass_mₑ": 1.0, "effective_density_of_valence_states_at_300_K_per_cm3": 2.6e+19, "valence_top_at": "zone-boundary point k = (0, 0, 0.5)", "distance_to_the_next_valence_band_eV": 0.48}, "ground_state": {"method": "r²SCAN+rVV10", "program": "dft", "energy_above_hull_meV_per_atom": 17, "magnetic_order": "none"}, "notes_on_the_results": {"notes": ["Two bands meet at the conduction bottom, to within 5 meV."]}, "run_times": {"this_property": ["r²SCAN+rVV10 single point with band energies, 2 runs (6 atoms, 54 k-points): 9 s (bands at 1 k-point) and 16 s (bands at 60 k-points) on 4 vCPUs (Intel Xeon).", "r²SCAN+rVV10 single point with band energies, 5 runs (6 atoms, 54 k-points): from 6 s (bands at 251 k-points) to 12 s (bands at 250 k-points) on 16 vCPUs (Intel Xeon), summing to 47 s.", "BoltzTraP2, band interpolation and Boltzmann transport (6 atoms, 3 bands, 748 irreducible k-points): 23 s on 4 vCPUs (AMD EPYC).", "Together these used 16 vCPU-minutes."]}}